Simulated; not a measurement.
{"formula": "Cu3SiS4", "space_group": "Pmn2_1", "property": "band gap", "method": {"name": "HSE06, without phonons or spin–orbit coupling", "program": "dft", "known_error": "In our tests HSE06 closed several narrow gaps, of up to 0.3 eV, and an optical one of 0.75 eV. A zero can also be false where the real crystal has a lower symmetry."}, "notes": ["The calculation keeps the crystal's symmetry, so it could miss a gap that needs orbitals or charges to order, or atoms to pair."], "structure": {"cell": {"a": 7.235, "b": 6.311, "c": 6.103}, "sites": [["Cu", "2a", 0, 0.1536, 0], ["Cu", "4b", 0.2491, 0.3285, 0.4995], ["Si", "2a", 0, 0.8288, 0.5074], ["S", "2a", 0, 0.1491, 0.629], ["S", "2a", 0, 0.8256, 0.1547], ["S", "4b", 0.2423, 0.6699, 0.6269]], "relaxed_in": "r²SCAN", "starting_structure": "a calculated one from the Open Quantum Materials Database"}, "values": {"band_gap_eV": 0.0}, "ground_state": {"method": "r²SCAN", "program": "dft", "energy_above_hull_meV_per_atom": 0, "band_gap_eV": 0.0, "magnetic_order": "none"}, "run_times": {"this_property": ["HSE06 single point with band energies (16 atoms, 54 k-points, bands at 11 k-points): 47 s on 16 vCPUs (AMD EPYC).", "HSE06 single point (16 atoms, 54 k-points): 34 s on 16 vCPUs (AMD EPYC).", "Together these used 22 vCPU-minutes."]}}